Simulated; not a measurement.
{"formula": "Ba3Ir2Ga3", "space_group": "Cmcm", "property": "orbital make-up of the electronic states", "method": {"name": "r²SCAN, with Löwdin's projections of the states", "program": "our DFT code", "known_error": "In our tests on 61 crystals, our DFT code and VASP agreed within 0.05 eV on a centre and 1 point on a share nine times in ten, but another choice of orbitals often changes a share by 10 to 60% of itself, and typically moves a centre by 0.1 eV, or by 0.3 for an early metal's d and 0.7 for a metal's p."}, "notes": ["Our DFT code projects the states on free atoms' orbitals, made orthogonal by Löwdin's method, and our own script averages over energy, so counts and shares are approximate.", "A shell's centre is the mean energy of the middle 80% of its filled states, over all its element's atoms, and its marks are the means around their 10% and 90% points. Its count includes its share of the bonds, so a formally empty shell has one too.", "Energies are from the Fermi level, and states are counted down to −12 eV, or −17 for Ba 5p, Ga 4s and Ga 4p. A shell may have gaps between its marks, so its centre is a mean and needn't be a level. Weight in a distant band can pull a mark far out, and the centre too.", "Densities of states are of both spins, and are converged to about 5%, except beside narrow peaks and in dips. Those at the Fermi level are averaged over about 0.1 eV, so beside a steep edge they take in its tail.", "The rest of the states lies in shells that aren't named, such as most elements' outer s, or in no orbital, as between the atoms. Most metals' empty p shells aren't projected on, so their neighbours' counts and shares take in part of that weight.", "The empty d shell of Ba is projected on for the shares, and not for the counts.", "The d shell of Ba is wide enough to take in part of the neighbours' states, so its weight at the Fermi level can be too high.", "These states are calculated without spin–orbit coupling, which would split Ba 5p and Ir 5d."], "structure": {"cell": {"a": 4.339, "b": 12.692, "c": 15.706}, "sites": [["Ba", "4c", 0, 0.1351, 0.25], ["Ba", "8f", 0, 0.4364, 0.1039], ["Ir", "8f", 0, 0.2699, 0.6091], ["Ga", "4c", 0, 0.8284, 0.25], ["Ga", "8f", 0, 0.1795, 0.0379]], "relaxed_in": "r²SCAN", "starting_structure": "a calculated one from the Alexandria database"}, "values": {"filled_shells": {"Ba 5p": {"electrons_per_atom": 5.9, "centre_eV": -13.92, "lower_mark_eV": -14.4, "upper_mark_eV": -13.4}, "Ir 5d": {"electrons_per_atom": 8.3, "centre_eV": -2.34, "lower_mark_eV": -3.8, "upper_mark_eV": -1.2}, "Ga 4s": {"electrons_per_atom": 1.5, "centre_eV": -6.29, "lower_mark_eV": -8.2, "upper_mark_eV": -2.2}, "Ga 4p": {"electrons_per_atom": 2.4, "centre_eV": -2.46, "lower_mark_eV": -7.2, "upper_mark_eV": -0.3}}, "states_at_the_fermi_level_per_eV_per_atom": 0.58, "mean_states_per_eV_per_atom_in_ranges_from_the_fermi_level": {"−1.5 to 0 eV": 0.53, "−0.3 to 0 eV": 0.55, "0 to 0.3 eV": 0.7, "0 to 1.5 eV": 0.74}, "shares_at_the_fermi_level_percent": {"Ba 5d": 38, "Ga 4p": 34, "Ir 5d": 18, "Ga 4s": 2, "the rest": 8}, "states_at_the_fermi_level_per_eV_per_atom_of_its_element": {"Ba 5d": 0.59, "Ir 5d": 0.43, "Ga 4s": 0.027, "Ga 4p": 0.52}}, "ground_state": {"method": "r²SCAN", "program": "our DFT code", "energy_above_hull_meV_per_atom": 39, "magnetic_order": "none"}, "notes_on_the_results": {"notes": ["Within 1.5 eV of the Fermi level the density of states, per eV and atom and averaged over about 0.1 eV, is highest (0.94) at +0.50 eV. Within 1.5 eV of the Fermi level it is lowest (0.29) at −0.80 eV."]}, "run_times": {"this_property": ["Our DFT code, r²SCAN single point with density of states, 2 runs (16 atoms, 243 k-points, 1,280-point k-mesh for the density of states): 84 to 85 s each on 16 vCPUs (AMD EPYC).", "Of these, the runs added for the analysis of the shells (methods run: r²SCAN) used 22 vCPU-minutes.", "Of these, the runs added for the analysis of the Fermi level (methods run: r²SCAN) used 23 vCPU-minutes.", "A calculation may also rest on runs that weren't added for it."]}}